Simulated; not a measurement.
{"formula": "HfGeO4", "space_group": "I4_1/a", "property": "point defect", "of": {"defect": "interstitial Ge"}, "method": {"name": "r²SCAN supercell at one k-point, searched from several starting structures in PBEsol, corrected for its size, and set against HSE06's band edges, with the energies of the states that are stable or nearly so from a larger supercell of 192 atoms", "program": "VASP 6.6.1, with our DFT code for the band edges and the permittivity, and pydefect 0.10.1 for the correction", "known_error": "This sort of defect wasn't checked systematically, but donors' levels deeper than 0.1 eV were 0.4 eV from measured ones on average, and anion vacancies' 0.6 eV; formation energies were 0.5 eV off for Schottky and Frenkel pairs, nearly all in halides, and a like calculation of neutral oxygen vacancies was 0.8 eV off; those tests had no larger supercell."}, "notes": ["Charges from +4 to −2 were calculated, in a supercell of 96 atoms whose images lie 9.7 Å apart. There, at one mean-value k-point, away from Γ, VASP relaxed 30 defect structures with PBEsol, and then, with r²SCAN, the best at each charge that the defect held. A relaxation stops, often at its first step in the second functional, once it is predicted to gain under 4 meV more in the first or 8 meV in the second, and that gain is counted. One that runs out of steps may have up to 50 meV left. The size correction (after Kumagai and Oba) uses a static permittivity of 13.9 to 17.3 by axis.", "The remaining notes are on the crystal's structure and ground state.", "The gap in r²SCAN is typically 20 to 30% too narrow, by our tests."], "caution": "Some of these results are doubtful; see the notes after them.", "structure": {"origin_choice": 2, "cell": {"a": 4.854, "c": 10.52}, "sites": [["Hf", "4a", 0, 0.25, 0.125], ["Ge", "4b", 0, 0.25, 0.625], ["O", "16f", 0.1725, 0.0183, 0.2933]], "relaxed_in": "r²SCAN", "starting_structure": "a measured one from the Crystallography Open Database"}, "values": {"host_band_gap_eV": 6.21, "stable_charges": [4, 2, 0, -2], "further_charges_may_be_stable": true, "transition_levels": [{"charges": "+4/+2", "above_valence_band_eV": 3.5, "below_conduction_band_eV": 2.71}, {"charges": "+2/0", "above_valence_band_eV": 3.98, "below_conduction_band_eV": 2.23}, {"charges": "0/-2", "above_valence_band_eV": 4.47, "below_conduction_band_eV": 1.74}], "formation_energy_with_fermi_level_at_valence_band_top_eV": {"+4": -7.18, "+3": -2.89, "+2": -0.18, "+1": 3.9, "0": 7.79, "-1": 12.34, "-2": 16.73}, "formation_energy_with_fermi_level_in_mid_gap_eV": 5.25, "growth_for_these_energies": {"favours_the_defect": "most", "chemical_potentials_from_elements_at_0_K_eV": {"Ge": 0.0}, "in_equilibrium_with": ["elemental Ge"]}, "opposite_growth": {"chemical_potentials_from_elements_at_0_K_eV": {"Ge": -3.36}, "in_equilibrium_with": ["O₂ gas at 1000 K and 1 bar", "solid HfO₂ from the Materials Project"], "adds_to_formation_energy_eV": 3.36}, "capture_of_a_carrier": {"charge_before": 0, "captures": "hole", "zero_phonon_line_eV": 3.89, "relaxation_energy_eV": 1.61, "mean_phonon_energy_meV": 47, "huang_rhys_factor": 34.4, "classical_barrier_to_nonradiative_capture_eV": 0.81, "emission_peak_if_radiative_eV": 2.28, "emission_width_at_300_K_eV": 0.76}}, "ground_state": {"method": "r²SCAN", "program": "our DFT code", "energy_above_hull_meV_per_atom": 0, "magnetic_order": "none"}, "notes_on_the_results": {"notes": ["Aligned by the mean electrostatic potential, HSE06's valence-band top lies 0.79 eV below r²SCAN's, and its conduction-band bottom 0.44 eV above r²SCAN's, whose gap is 4.99 eV with the supercell's settings. These values leave out spin–orbit coupling, which hardly changes the ground state's gap. Unless it is said below, a deep level stays put while those edges move, so its depth changes by that edge's shift.", "With r²SCAN, VASP also relaxed the states that are stable or nearly so in a larger supercell, of 192 atoms whose images lie 13.7 Å apart, and corrected them likewise. That changed their energies by +0.26 eV at +4, +0.29 eV at +3, +0.05 eV at +2, −0.05 eV at +1, −0.23 eV at 0, −0.43 eV at −1 and −0.51 eV at −2. The results include those changes, while the structures, the relaxation that follows a capture and any other state's energy are the first cell's. Counting from the valence-band top, the first cell alone gave (+4/+2) at 3.60 eV; (+2/0) at 4.13 eV; (0/−2) at 4.61 eV. A still larger cell might move (+4/+2), (+2/0), (0/−2) and the formation energy by up to as much again, either way.", "The level (+4/+2) takes more than one electron at once (negative U), and there the charge +3 lies 0.79 eV higher. The level (+2/0) takes more than one electron at once, but there the charge +1 lies 0.09 eV higher, so near that a negative U isn't shown. The level (0/−2) takes more than one electron at once, but there the charge −1 lies 0.08 eV higher, so near that a negative U isn't shown.", "At a charge of +2, it has 5 O at 1.82 to 2.18 Å, and one Ge atom has moved 0.7 Å away from it. At a charge of +4, it has 6 O at 1.83 to 1.91 Å, and one Ge atom has moved 0.7 Å away from it. At a charge of 0, it has 4 O at 1.97 to 2.36 Å and 1 Ge at 2.24 Å, and one Ge atom has moved 0.8 Å away from it. At a charge of −2, it has 2 O at 1.92 to 2.08 Å and 2 Ge at 2.25 Å.", "At a charge of 0 the defect can capture a hole from the valence-band top, which frees 3.89 eV. The atoms then move, by 4.4 amu^½ Å in mass-weighted distance, and give 1.61 eV to phonons, so the emission peaks at 2.28 eV. Of that relaxation, 0.35 eV is the correction for the cell's size, mostly for the ions' polarisation beyond it. The motion and its forces are only those within the cell. By the forces that set off that motion, the phonons' mean energy is 47 meV, and so the Huang–Rhys factor is 34. That makes the band 0.65 eV wide at half its height in the cold, and 0.76 eV at 300 K. The two states' parabolas cross 0.81 eV up, which is the classical barrier to capture without light. Any error in HSE06's gap passes into these energies. This capture is at the level (+1/0), 3.89 eV above the valence-band top and 2.32 eV below the conduction-band bottom. That isn't among the levels above, since the state at a charge of +1 misses being stable by 0.09 eV where it comes nearest. In that state, with one unpaired electron and 41% of the atoms' spin on one Ge, it has 4 O at 1.91 to 2.06 Å and 1 Ge at 2.21 Å, and one Ge atom has moved 0.9 Å away from it. Stiff modes rule the phonons' mean energy, so the Huang–Rhys factor is a lower bound. The hole is taken from its band's edge, though by this method it first traps itself in this crystal, by 0.50 eV, which would lower the zero-phonon line by as much. In our tests in GaN, this method's emission peaks were 0.15 to 0.9 eV too low.", "O₂ is taken as no richer than at 1000 K and 1 bar, and all else is at 0 K. With the Fermi level less than 1.79 eV above the valence-band top its energy is below zero, so it would form until it had pushed the Fermi level back.", "The size correction reaches 2.2 eV in the first supercell, so the energy at a charge of +4 is less sure. Each charge's spin was chosen at a k-point that splits degenerate levels, and in PBEsol unless another came close there, so a higher one may be the true one. Only its likeliest places were calculated, so a lower one may have been missed. Only the nearest neighbours are listed, so longer bonds may be left out. HSE06 often makes so wide a gap too narrow, by a few tenths of an eV or, in the widest, by over 2 eV, so levels may lie further from one edge or both than is given, and one just inside the true gap may be missed. The edges' error also passes into the formation energies of charged states, and of those with a shallow or localised carrier."]}, "run_times": {"this_property": ["Our DFT code, r²SCAN single point (12 atoms, 75 k-points): 5 s on 4 vCPUs (Intel Xeon 6975P-C).", "Our DFT code, HSE06 single point with band energies (12 atoms, 4×4×4 k-mesh, bands at 2 k-points): 31 s on 16 vCPUs (AMD EPYC).", "Our DFT code, r²SCAN single point with band energies (12 atoms, 147 k-points, bands at 4 k-points): 5 s on 4 vCPUs (Intel Xeon 6975P-C).", "Our DFT code, r²SCAN DFPT Γ-point phonons, permittivity and Born charges with their ground state (12 atoms, 75 k-points, further k-points of its own for the field's response): 48 s on 4 vCPUs (Intel Xeon 6975P-C).", "pydefect, finite-size charge corrections, 38 runs: 2 to 4 s each on 4 vCPUs, summing to 1.7 min.", "Its runs, timed or not, include those on the perfect crystal, and any on an element, but not those behind its hull of competing phases."]}}